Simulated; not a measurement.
{"formula": "CdSn2F6·6H2O", "space_group": "P-1", "property": "effective masses", "method": {"name": "r²SCAN+rVV10 without spin–orbit coupling or phonons, as the bare bands' conductivity masses, averaged over each edge's carriers at 300 K", "program": "The DFT code and BoltzTraP2 26.3.1"}, "notes": ["A carrier's mass is the harmonic mean over directions.", "The distance to the next band is the least at one k-point, among the states within 0.1 eV of the edge.", "Coordinates of k are in the reciprocal axes of the conventional cell.", "The remaining notes are on the crystal's structure and ground state.", "In a crystal of molecules, the gap in r²SCAN+rVV10 was typically 35 to 45% narrower than by G₀W₀ in our tests."], "caution": "Some of these results are doubtful; see the notes after them.", "values": {"electron_mass_mₑ": 0.95, "electron_masses_by_direction_mₑ": {"at 16° from [01−1]": 0.62, "at 7° from the normal to the bc plane": 1.1, "at 15° from [011]": 1.6}, "electron_density_of_states_mass_mₑ": 1.0, "effective_density_of_conduction_states_at_300_K_per_cm3": 2.7e+19, "conduction_bottom_at": "zone-boundary point k = (0, 0, 0.5)", "distance_to_the_next_conduction_band_eV": 0.95, "hole_mass_mₑ": 5.5, "hole_masses_by_direction_mₑ": {"at 10° from b": 3.0, "at 18° from the normal to the bc plane": 7.2, "at 22° from the normal to the ab plane": 15}, "hole_density_of_states_mass_mₑ": 7.1, "effective_density_of_valence_states_at_300_K_per_cm3": 4.7e+20, "valence_top_at": "near k = (0.14, 0.01, −0.22)", "distance_to_the_next_valence_band_eV": 0.3}, "structure": {"cell": {"a": 6.562, "b": 7.064, "c": 7.031, "alpha": 78.27, "beta": 80.32, "gamma": 69.72}, "sites": [["Cd", "1a", 0, 0, 0], ["Sn", "2i", 0.3437, 0.3284, 0.3815], ["O", "2i", 0.1855, 0.8295, 0.2629], ["O", "2i", 0.2208, 0.7404, 0.8233], ["O", "2i", 0.2242, 0.1859, 0.8744], ["H", "2i", 0.0933, 0.7938, 0.3803], ["H", "2i", 0.1297, 0.7149, 0.7399], ["H", "2i", 0.2578, 0.264, 0.9586], ["H", "2i", 0.2583, 0.6181, 0.9243], ["H", "2i", 0.2671, 0.9076, 0.2988], ["H", "2i", 0.3632, 0.0994, 0.8163], ["F", "2i", 0.0301, 0.3004, 0.4165], ["F", "2i", 0.2993, 0.4131, 0.0884], ["F", "2i", 0.4298, 0.0341, 0.3157]], "relaxed_in": "r²SCAN+rVV10", "starting_structure": "a calculated one from the Materials Project"}, "ground_state": {"method": "r²SCAN+rVV10", "program": "dft", "energy_above_hull_meV_per_atom": 0, "magnetic_order": "none"}, "notes_on_the_results": {"on_the_method": {"known_error": "We have no test on crystals of molecules or on bands as narrow as its holes', whose masses depend strongly on the functional, and whose real carriers often hop as small polarons."}}, "run_times": {"this_property": ["r²SCAN+rVV10 single point with band energies, 6 runs (27 atoms, 36 k-points): from 5 s (bands at 1 k-point) to 16 s (bands at 320 k-points) on 16 vCPUs (AMD EPYC), summing to 77 s.", "BoltzTraP2, band interpolation and Boltzmann transport (27 atoms, 3 bands, 627 irreducible k-points): 10 s on 4 vCPUs (AMD EPYC).", "Together these used 21 vCPU-minutes."]}}